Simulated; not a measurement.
{"formula": "V5FeIr4", "space_group": "P4/mmm", "property": "plasma frequency and Fermi velocity", "method": {"name": "r²SCAN", "program": "The DFT code and BoltzTraP2 26.3.1", "known_error": "In our tests on 28 metals, its plasma frequencies missed the measured ones by 13% in the median and were mostly too high, most of all in the magnets Fe and FeSn, at 1.7 and 2.6 times the measured."}, "notes": ["BoltzTraP2 interpolated the bands from 972 irreducible k-points. The sums over the Fermi surface are at 300 K, without spin–orbit coupling. The plasma frequency is Drude's, unscreened. All electrons are taken to have one mean free path λ, which isn't calculated. Correlations that make electrons heavier are left out.", "These are the figures of the magnetic order that is given, and can change much with that order.", "The remaining notes are on the crystal's structure and ground state.", "r²SCAN puts the magnetic metals Cr, Fe and Co too low in energy beside many of their compounds, so one that has been made can seem unstable, most of all where that element is among its competing phases.", "r²SCAN can give a metal moments that are too large, or that the real one lacks, and can choose the wrong order."], "caution": "The crystal's structure or ground state is in some doubt; see the notes after the results.", "structure": {"cell": {"a": 2.771, "c": 17.418}, "sites": [["V", "1a", 0, 0, 0], ["V", "2g", 0, 0, 0.2069], ["V", "2g", 0, 0, 0.4118], ["Fe", "1d", 0.5, 0.5, 0.5], ["Ir", "2h", 0.5, 0.5, 0.1021], ["Ir", "2h", 0.5, 0.5, 0.3123]], "relaxed_in": "r²SCAN", "starting_structure": "a calculated one from the Alexandria database"}, "values": {"plasma_frequency_eV": 5.13, "rms_fermi_velocity_1e5_m_per_s": 3.94, "resistivity_times_mean_free_path_1e-16_ohm_m2": 8.0, "lowest_plasma_frequency_eV": 3.04, "highest_plasma_frequency_eV": 5.9, "resistivity_times_mean_free_path_along_best_axis_1e-16_ohm_m2": 5.93, "resistivity_times_mean_free_path_along_worst_axis_1e-16_ohm_m2": 26.3, "spin_polarisation_of_current_percent": -5}, "ground_state": {"method": "r²SCAN", "program": "dft", "energy_above_hull_meV_per_atom": 107, "magnetic_order": "ferrimagnetic", "kind_of_order_is_decided_in_this_method": false}, "notes_on_the_results": {"notes": ["The plasma frequency is 5.90 eV in the ab plane and 3.04 along c, with a root mean square of 5.13.", "The resistivity times λ is 5.93 × 10⁻¹⁶ Ω m² in the ab plane and 26.3 along c, with a harmonic mean of 8.00.", "The mean plasma frequency is 3.53 eV for the majority spin and 3.72 eV for the minority spin, which add in squares. In these sums the two spins have 0.50 and 0.37 states per eV and atom, with root-mean-square velocities of 3.58 and 4.38 × 10⁵ m/s. With one relaxation time, the current's spin polarisation is 5%, in favour of the minority spin.", "The remaining notes are on the crystal's structure and ground state.", "The magnetic order is undecided, since the lowest states are too close to rank with confidence."]}, "run_times": {"this_property": ["r²SCAN single point with band energies, 8 runs (10 atoms, 676 k-points, spin-polarised): from 15 s (bands at 77 k-points) to 35 s (bands at 320 k-points) on 16 vCPUs (AMD EPYC), summing to 3.9 min.", "BoltzTraP2, band interpolation and Boltzmann transport, 4 runs (10 atoms, 31 bands): from 9 s (77 irreducible k-points) to 28 s (972 irreducible k-points) on 4 vCPUs (AMD EPYC), summing to 60 s.", "Together these used 66 vCPU-minutes."]}}